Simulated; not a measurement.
{"formula": "TlCl", "space_group": "Pm-3m", "property": "relaxed structure and formation energy", "method": {"name": "r²SCAN+rVV10", "program": "our DFT code"}, "notes": ["A learned potential took the relaxation's first steps, and DFT finished it. No distortion of lower symmetry was looked for, except any that an order of spins or orbitals brings, so the crystal may be unstable against one.", "The values with spin–orbit coupling rest on a further run, with no atom moved. All the others leave it out. In our tests on six compounds, our DFT code and VASP differed by 0.01 eV per atom on average in the coupling's effect on the formation energy.", "The hull is built from a list of measured and predicted phases of these elements, in the same method. Most of those were relaxed by a learned potential and then loosely by DFT, which in a few left the potential's cell as it was.", "Without spin–orbit coupling, which lowers free atoms of Tl, Pb, Bi and Po, the cohesive energy is too high.", "The formation energy is relative to hcp Tl and Cl₂ molecules.", "Without spin–orbit coupling, the gap in r²SCAN+rVV10 of a halide of Tl or Pb is typically about 10% too narrow.", "With spin–orbit coupling a gap in r²SCAN+rVV10 is usually too narrow, so it needn't be nearer the real one than the gap without."], "values": {"formation_energy_eV_per_atom": -1.214, "energy_above_hull_meV_per_atom": 0, "cohesive_energy_eV_per_atom": 3.05, "band_gap_eV": 2.36, "gap_is_direct": true, "least_direct_gap_eV": 2.36, "density_g_per_cm3": 7.3, "volume_Å3_per_atom": 27.3, "magnetic_order": "none", "formation_energy_with_spin_orbit_eV_per_atom": -1.125, "band_gap_with_spin_orbit_eV": 1.76, "least_direct_gap_with_spin_orbit_eV": 2.18, "dimensions_of_bonding": 3, "is_polar": false, "nearest_neighbours_Å": {"Tl–Cl": 3.29}, "neighbours": {"Tl": "8 Cl at 3.29 Å and 6 Tl at 3.79 Å [TlCl₈ cube]", "Cl": "8 Tl at 3.29 Å"}, "lowest_mixture_of_other_formulas": [{"formula": "Tl5Cl6", "space_group": "C2/m", "share_of_atoms": 0.917, "formation_energy_eV_per_atom": -1.09, "structure_is_from": "Alexandria"}, {"formula": "Tl", "share_of_atoms": 0.083}], "energy_above_that_mixture_meV_per_atom": -215}, "measured": ["Measured at an unlisted temperature: a = 3.834 Å (Wyckoff, Crystal Structures, volume 1, 1963; COD 9008794). That cell is probably in the old kX units, and so may be 0.2% too short. The relaxed volume is 3.1% smaller.", "The measured binding energy of the exciton is 0.011 ± 0.002 eV, at a low temperature, by magnetoabsorption, on a strain-reduced film (Bachrach and Brown, Physical Review B, 1970).", "The measured hardness is 0.126 GPa (Combes et al., Journal of the Optical Society of America, 1951).", "The measured Debye temperature is 141 K, for 0 K, from measurements at 150 to 300 K, from the elastic constants (Gluyas et al., Journal of Physics C: Solid State Physics, 1975).", "The measured melting point is 704 K (quoted by Kavanoz, High Temperature Materials and Processes, 2015).", "The measured heat capacity is 25.45 J/(K·mol of atoms), at 298 K (quoted by the CRC Handbook of Chemistry and Physics, 2000).", "The measured standard entropy is 55.65 J/(K·mol of atoms), at 298 K (quoted by the CRC Handbook of Chemistry and Physics, 2000).", "The measured static permittivity is 32.7, at 293 K (quoted by Du and Singh, arXiv:1001.5458, 2010).", "The measured electronic permittivity is 4.76, at 293 K (quoted by Du and Singh, arXiv:1001.5458, 2010).", "The measured refractive index is 2.198, for light of 750 nm (quoted by Ballard et al., University of Michigan Report 2389-11-S, 1959).", "Measured: band gap 3.2 eV (cubic).", "Measured: band gap 3.25 eV (CsCl structure, 4.2 K, indirect, X6+ to R6-).", "Measured: band gap 3.22 eV (indirect).", "Measured: cohesive energy 2.6 eV per atom.", "Measured: cohesive energy 508 kJ/mol (heats of formation).", "Measured: cohesive energy 117.5 kcal/mol (298 K).", "Measured: density 7 g/cm³ (288 to 298 K).", "Measured: density 7004 kg/m³ (303 K).", "Measured: density 7 g/cm³ (cubic, 293 K).", "Measured: formation enthalpy -204 kJ/mol (CsCl type).", "Measured: formation enthalpy -204.1 kJ/mol (298 K).", "Measured: formation enthalpy -204 kJ/mol, or -1.06 eV/atom (CsCl type).", "Measured: smallest direct gap 3.42 eV.", "Measured: smallest direct gap 3.41 eV (CsCl structure, 4.2 K, X6+ to X6-).", "Measured: volume 29.68 Å³/atom (diffraction)."], "structure": {"cell": {"a": 3.794}, "sites": [["Tl", "1a", 0, 0, 0], ["Cl", "1b", 0.5, 0.5, 0.5]], "relaxed_in": "r²SCAN+rVV10", "before_relaxation": {"source": "a measured one from the Crystallography Open Database", "space_group": "Pm-3m", "cell": {"a": 3.834}, "sites": [["Tl", "1a", 0, 0, 0], ["Cl", "1b", 0.5, 0.5, 0.5]]}}, "notes_on_the_results": {"notes": ["Through its 8 Cl, Tl shares faces with 6 Tl, edges with 12 Tl, and corners with 8 Tl.", "Another structure of this formula, one from the Materials Project in space group Cmcm, lies 14 meV per atom above the crystal.", "The relaxed crystal is itself among the listed phases, one from the Materials Project, and the Materials Project or the COD lists a sample in its space group.", "No moments survive from a start with parallel spins.", "The band gap is direct, at X."], "on_the_method": {"known_error": "On compounds with a large volume per atom in our tests, it missed measured formation enthalpies by 0.06 eV per atom and volumes by 1.7% on average. Its competing phases and elements may have used any of our builds. Put on one zero, their energies agreed within 0.13 meV per atom in nine of ten, but about one magnetic run in fifty ended in another state."}}, "run_times": {"relaxation_and_ground_state": ["The learned potential PET-MAD, first guess at the structure, which DFT may not use (2 atoms): 14 s on 4 vCPUs (AMD EPYC).", "Our DFT code, r²SCAN+rVV10 single point, 2 runs (2 atoms): 5 s (108 k-points) and 6 s (256 k-points, spin-polarised) on 4 vCPUs (AMD EPYC).", "Our DFT code, r²SCAN+rVV10 relaxation, 2 runs (2 atoms): 7 s (686 k-points, 4 steps) and 8 s (256 k-points, 5 steps) on 4 vCPUs (AMD EPYC).", "Our DFT code, r²SCAN+rVV10 single point with band energies, 2 runs (2 atoms, 256 k-points): 4 s (bands at 74 k-points) and 6 s (bands at 16 k-points) on 4 vCPUs (AMD EPYC).", "Our DFT code, r²SCAN+rVV10+SOC single point with band energies, 2 runs (2 atoms, 108 k-points): 4 s (with a search for the band edges over many further k-points) and 6 s (bands at 8 k-points) on 4 vCPUs (AMD EPYC).", "Together these used 4.0 vCPU-minutes."]}}